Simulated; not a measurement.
{"formula": "La4AuTe3", "space_group": "Cmmm", "property": "electric field gradients and quadrupole couplings", "method": {"name": "r²SCAN+rVV10", "program": "dft", "known_error": "These runs use the DFT code's usual PAW data, as the ground state did."}, "notes": ["The gradients are for atoms at rest. Vzz is the tensor's principal value of largest size. A coupling is the size of eQVzz/h, for the isotope's tabulated quadrupole moment Q (Stone, IAEA, INDC(NDS)-0833, 2021). A site's number counts its element's sites in the structure's order.", "Spin–orbit coupling is left out, which can move the gradients at and beside Au and Te. In our tests it moved some heavy elements' by next to nothing, and Bi's in Bi₂Se₃ by over half.", "The gradients are those of the magnetic state, whose order, uneven filling of the orbitals or slight distortion can give a site a gradient or an asymmetry that the structure's symmetry forbids. Where it makes a site's atoms differ, the largest is given. An NQR line leaves out the hyperfine field of that order, which would split it."], "caution": "Some of these results are doubtful; see the notes after them.", "structure": {"cell": {"a": 9.249, "b": 12.893, "c": 4.42}, "sites": [["La", "4g", 0.2685, 0, 0], ["La", "4j", 0, 0.2544, 0.5], ["Au", "2c", 0.5, 0, 0.5], ["Te", "2d", 0, 0, 0.5], ["Te", "4e", 0.25, 0.25, 0]], "relaxed_in": "r²SCAN+rVV10", "starting_structure": "a calculated one from the Alexandria database"}, "values": {"sites": {"La1": {"Vzz_1e21_V_per_m2": 2.16, "asymmetry": 0.19, "isotope": "139La", "quadrupole_coupling_size_MHz": 10.7, "highest_NQR_line_MHz": 2.29}, "La2": {"Vzz_1e21_V_per_m2": -2.93, "asymmetry": 0.5, "isotope": "139La", "quadrupole_coupling_size_MHz": 14.6, "highest_NQR_line_MHz": 3.05}, "Au": {"Vzz_1e21_V_per_m2": -22.6, "asymmetry": 0.88, "Vzz_axis": "along b (towards a neighbouring La)", "isotope": "197Au", "quadrupole_coupling_size_MHz": 299, "highest_NQR_line_MHz": 168}, "Te1": {"Vzz_1e21_V_per_m2": 1.05, "asymmetry": 0.13}, "Te2": {"Vzz_1e21_V_per_m2": 1.9, "asymmetry": 0.47}}}, "ground_state": {"method": "r²SCAN+rVV10", "program": "dft", "energy_above_hull_meV_per_atom": 23, "magnetic_order": "ferromagnetic", "kind_of_order_is_decided_in_this_method": false}, "notes_on_the_results": {"notes": ["By Löwdin's projections in the DFT code, Au's d orbitals hold 9.54 electrons, and dxy + dx²−y² − (dxz + dyz)/2 − dz² is −0.01, with z along the axis of Vzz. These counts move charge from anions to cations, so they compare only between sites with like neighbours, and to about 0.03 electron. A positive imbalance makes Vzz more positive, but uneven p orbitals, which aren't counted, often outweigh it.", "The gradient at Au is less sure than the known error says. Those of linear gold(I) were 11 to 38% too small, and those of square-planar gold(III) up to 1.9 mm/s off, most of all where the measured one is near zero.", "At La1, La2, Te1 and Te2, a coarser mesh of k-points may change the gradient by up to a quarter, or by 0.04 × 10²¹ V/m² where it is small.", "Where the asymmetry is near 1, Vzz's sign and axis say little.", "The remaining notes are on the crystal's structure and ground state.", "The magnetic order is undecided, since a rougher run with opposed spins, which are slight within the atomic spheres, ended near or below parallel spins and wasn't followed up. DFT often gives a metal weak moments that the real one lacks, so this one's may not be real."]}, "run_times": {"this_property": ["r²SCAN+rVV10 single point with electric field gradients (8 atoms, 1,620 k-points, spin-polarised): 4.0 min on 16 vCPUs (Intel Xeon).", "r²SCAN+rVV10 single point with electric field gradients on a coarser k-mesh as a check (8 atoms, 768 k-points, spin-polarised): 69 s on 16 vCPUs (Intel Xeon).", "r²SCAN+rVV10 single point (8 atoms, 336 k-points, spin-polarised): 47 s on 16 vCPUs (AMD EPYC).", "Together these used 94 vCPU-minutes."]}}